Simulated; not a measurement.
{"formula": "La6SnS5", "space_group": "C2/m", "property": "plasma frequency and Fermi velocity", "method": {"name": "r²SCAN+rVV10", "program": "The DFT code and BoltzTraP2 26.3.1", "known_error": "In our tests on 28 metals, its plasma frequencies missed the measured ones by 13% in the median and were mostly too high, most of all in the magnets Fe and FeSn, at 1.7 and 2.6 times the measured."}, "notes": ["BoltzTraP2 interpolated the bands from 1550 irreducible k-points. The sums over the Fermi surface are at 300 K, without spin–orbit coupling. The plasma frequency is Drude's, unscreened. All electrons are taken to have one mean free path λ, which isn't calculated. Correlations that make electrons heavier are left out."], "values": {"plasma_frequency_eV": 3.34, "rms_fermi_velocity_1e5_m_per_s": 5.12, "resistivity_times_mean_free_path_1e-16_ohm_m2": 23.5, "lowest_plasma_frequency_eV": 3.18, "highest_plasma_frequency_eV": 3.63, "resistivity_times_mean_free_path_along_best_axis_1e-16_ohm_m2": 20.7, "resistivity_times_mean_free_path_along_worst_axis_1e-16_ohm_m2": 25.6}, "structure": {"cell": {"a": 7.346, "b": 12.731, "c": 7.341, "beta": 109.54}, "sites": [["La", "4i", 0.2596, 0, 0.7424], ["La", "8j", 0.241, 0.3275, 0.7413], ["Sn", "2a", 0, 0, 0], ["S", "2d", 0, 0.5, 0.5], ["S", "4g", 0, 0.3326, 0], ["S", "4h", 0, 0.1618, 0.5]], "relaxed_in": "r²SCAN+rVV10", "starting_structure": "a calculated one from the Alexandria database"}, "ground_state": {"method": "r²SCAN+rVV10", "program": "dft", "energy_above_hull_meV_per_atom": 31, "magnetic_order": "none"}, "notes_on_the_results": {"notes": ["The plasma frequency is 3.63 eV at 12° from [101], 3.20 along b and 3.18 at 12° from [10−1], with a root mean square of 3.34. On their own k-mesh, these sums have 0.44 states per eV and atom at the Fermi level.", "The resistivity times λ is 20.7 × 10⁻¹⁶ Ω m² at 14° from [101], 24.9 along b and 25.6 at 14° from [10−1], with a harmonic mean of 23.5."]}, "run_times": {"this_property": ["r²SCAN+rVV10 single point with band energies, 7 runs (12 atoms, 135 k-points): from 19 s (bands at 205 k-points) to 2.0 min (bands at 1,550 k-points) on 16 vCPUs (AMD EPYC), summing to 4.8 min.", "BoltzTraP2, band interpolation and Boltzmann transport, 4 runs (12 atoms, 6 bands): from 3 s (88 irreducible k-points) to 15 s (1,550 irreducible k-points) on 4 vCPUs, summing to 26 s.", "Together these used 78 vCPU-minutes."]}}